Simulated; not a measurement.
{"formula": "CaY3Mg4", "space_group": "P4/mmm", "property": "optical response and colour of a metal", "method": {"name": "r²SCAN", "program": "dft", "known_error": "In our tests on 21 metals, its reflectance near 633 nm missed the measured one by 4 percentage points in the median, but by 19 to 28 in copper, TiN and AuAl₂, and in an earlier test by 38 in VN."}, "notes": ["The spectrum is that of independent particles, without local fields or spin–orbit coupling. The free electrons' damping isn't calculated, but taken as 0.1 eV. The transitions between bands are smeared by 0.1 eV, and their lifetimes, which would smooth peaks and dips, are left out.", "A reflectance is a flat surface's at normal incidence, and the colour is that of its mirror reflection in daylight. They and ε are means over polarisations. The film is free-standing and has that mean ε, and the sunlight is AM1.5G. The sphere is far smaller than the wavelength, and a value for a range is a mean over photon energy. The dip is the lowest clear local minimum from 390 to 750 nm, and its place is only rough.", "These are the figures of the magnetic order that is given, and can change much with that order. The plasma energy and colour can be far off if the moments are false.", "The lowest plasmon is taken as the first energy at which ε₁ rises through zero with an ε₂ under 2, or under 5 if that zero is sharp. The strongest peak of energy loss can lie far higher. Over 8 eV ε₁ often grazes zero, so the plasmon can be many eV wide, and another zero could have counted. Its energy hasn't been tested against measurement."], "caution": "The crystal's structure or ground state is in some doubt; see the notes after the results.", "structure": {"cell": {"a": 5.437, "c": 7.717}, "sites": [["Ca", "1a", 0, 0, 0], ["Y", "1b", 0, 0, 0.5], ["Y", "1c", 0.5, 0.5, 0], ["Y", "1d", 0.5, 0.5, 0.5], ["Mg", "4i", 0, 0.5, 0.2555]], "relaxed_in": "r²SCAN", "starting_structure": "a calculated one from the Alexandria database"}, "values": {"unscreened_plasma_energy_of_free_electrons_eV": 3.29, "least_unscreened_plasma_energy_over_polarisations_eV": 3.12, "polarisation_of_plasmon_and_onset": "along c", "lowest_plasmon_eV": 11.02, "interband_onset_eV": null, "reflectance_percent": {"450 nm": 51, "550 nm": 52, "633 nm": 53, "650 nm": 53}, "permittivity_at_633_nm": {"ε1": -3.3, "ε2": 14}, "dip_in_reflectance": {"wavelength_nm": 490, "reflectance_percent": 49}, "interband_ε2": {"0.5 eV": 59, "0.75 eV": 29, "1 eV": 18, "1.25 eV": 16, "1.5 eV": 17, "2 eV": 14, "3 eV": 8.5, "5 eV": 4.3}, "plasmonic_quality_−ε1/ε2_at_633_nm": 0.22, "colour_CIELAB": {"L*": 77, "a*": 2, "b*": 1, "C*": 2}, "sunlight_absorbed_by_an_opaque_piece_percent": 43, "daylight_through_a_10_nm_film_percent": 34, "width_of_hyperbolic_range_eV": 0.0, "absorption_of_a_small_sphere_in_water_um2_per_um3": {"400 to 700 nm": 23, "700 to 1350 nm": 8.2}, "mean_interband_ε2_from_800_to_2500_nm": 24}, "ground_state": {"method": "r²SCAN", "program": "dft", "energy_above_hull_meV_per_atom": 12, "magnetic_order": "ferromagnetic", "kind_of_order_is_decided_in_this_method": false}, "notes_on_the_results": {"notes": ["The free electrons' plasma energy is 3.29 eV (3.1 across c and 3.6 along c). The plasmon is given for light polarised along c, where the crystal conducts best. With the transitions between bands, the lowest plasmon lies at 11.02 eV, where that polarisation's ε₁ rises through zero and ε₂, with the free electrons' part, is 0.17.", "Up to 8 eV, the mean ε₂ of the transitions between bands has a local peak of 5.5 at 6.0 eV. For light polarised along c, the ε₂ of the transitions between bands is already over 1 at 0.3 eV, the lowest energy that is looked at, so no onset is given. A clear window, in which it stays under 1 just above the plasmon, is looked for only where the plasmon lies under 5 eV.", "Between 0.5 and 5 eV, a small sphere of it in water absorbs with its most prominent peak at 4.16 eV, where its cross-section for each volume is 127 μm² per μm³ and ε is −2.8 + 3.3i. The sphere's plasmon needs ε₁ near −3.5 and a small ε₂.", "The remaining notes are on the crystal's structure and ground state.", "The magnetic order is undecided, since a rougher run with opposed spins, which are slight within the atomic spheres, ended near or below parallel spins and wasn't followed up. DFT often gives a metal weak moments that the real one lacks, so this one's may not be real."]}, "run_times": {"this_property": ["r²SCAN single point with independent-particle optics (8 atoms, 392 k-points, 196-point k-mesh for the optics, 126 bands, k·p interpolation between the k-points, spin-polarised): 1.9 min on 4 vCPUs (AMD EPYC)."]}}